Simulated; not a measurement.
{"formula": "TcSe3O4", "space_group": "Pm", "property": "orbital make-up of the electronic states", "method": {"name": "r²SCAN+rVV10, with Löwdin's projections of the states", "program": "our DFT code", "known_error": "In our tests on 61 crystals, our DFT code and VASP agreed within 0.05 eV on a centre and 1 point on a share nine times in ten, but another choice of orbitals often changes a share by 10 to 60% of itself, and typically moves a centre by 0.1 eV, or by 0.3 for an early metal's d and 0.7 for a metal's p."}, "notes": ["Our DFT code projects the states on free atoms' orbitals, made orthogonal by Löwdin's method, and our own script averages over energy, so counts and shares are approximate.", "A shell's centre is the mean energy of the middle 80% of its filled states, over all its element's atoms, and its marks are the means around their 10% and 90% points. Its count includes its share of the bonds, so a formally empty shell has one too.", "What a shell has below the lowest energy that is counted, as in the 2s bands of N, O and F, is left out, so its count can be short.", "Energies are from the valence-band top, and states are counted down to −12 eV. A shell may have gaps between its marks, so its centre is a mean and needn't be a level. Weight in a distant band can pull a mark far out, and the centre too.", "The shares of the highest filled and the lowest empty state are means over any states that are degenerate with them. Those within 0.3 eV can differ, since a flatter band nearby can outweigh that state.", "The rest of the states lies in shells that aren't named, such as most elements' outer s, or in no orbital, as between the atoms. Most metals' empty p shells aren't projected on, so their neighbours' counts and shares take in part of that weight.", "These states are calculated without spin–orbit coupling, which would split Se 4p."], "caution": "The crystal's structure or ground state is in some doubt; see the notes after the results.", "structure": {"cell": {"a": 7.297, "b": 7.266, "c": 6.23, "beta": 98.39}, "sites": [["Tc", "1a", 0, 0, 0], ["Tc", "1b", 0.176, 0.5, 0.8181], ["Se", "1a", 0.4352, 0, 0.6803], ["Se", "1b", 0.7137, 0.5, 0.1378], ["Se", "2c", 0.5128, 0.2655, 0.2282], ["Se", "2c", 0.6584, 0.2021, 0.5748], ["O", "1a", 0.2005, 0, 0.1806], ["O", "1a", 1.048, 0, 0.7403], ["O", "1b", 0.1414, 0.5, 1.0821], ["O", "1b", 0.9684, 0.5, 0.6511], ["O", "2c", 0.306, 0.308, 0.7776], ["O", "2c", 0.8681, 0.192, 0.0312]], "relaxed_in": "r²SCAN+rVV10", "starting_structure": "a calculated one from the Alexandria database"}, "values": {"filled_shells": {"Tc 4d": {"electrons_per_atom": 4.2, "centre_eV": -5.32, "lower_mark_eV": -5.9, "upper_mark_eV": -4.3}, "Se 4p": {"electrons_per_atom": 3.6, "centre_eV": -2.99, "lower_mark_eV": -5.7, "upper_mark_eV": -0.6}, "O 2p": {"electrons_per_atom": 4.7, "centre_eV": -2.96, "lower_mark_eV": -5.6, "upper_mark_eV": -1.4}}, "shares_within_0.3_eV_of_the_valence_band_top_percent": {"Se 4p": 91, "O 2p": 6, "Tc 4d": 1, "the rest": 3}, "shares_within_0.3_eV_of_the_conduction_band_bottom_percent": {"Se 4p": 91, "O 2p": 5, "Tc 4d": 1, "the rest": 3}, "shares_of_the_highest_filled_state_percent": {"Se 4p": 94, "O 2p": 3, "Tc 4d": 1, "the rest": 2}, "shares_of_the_lowest_empty_state_percent": {"Se 4p": 87, "O 2p": 7, "Tc 4d": 2, "the rest": 4}}, "ground_state": {"method": "r²SCAN+rVV10", "program": "our DFT code", "energy_above_hull_meV_per_atom": 164, "magnetic_order": "none"}, "notes_on_the_results": {"notes": ["The remaining notes are on the crystal's structure and ground state.", "The crystal's relaxation moved far from the starting structure.", "Started from a learned potential's guess instead, DFT relaxes the crystal into another form, with space group Pm and 19.91 Å³ per atom, which is 8 meV per atom lower, and which the energy above the hull doesn't count.", "In r²SCAN+rVV10, a gap as narrow as this crystal's is often half the real one, or less."]}, "run_times": {"this_property": ["Our DFT code, r²SCAN+rVV10 single point with density of states (16 atoms, 80 k-points, 576-point k-mesh for the density of states): 2.3 min on 16 vCPUs (Intel Xeon)."]}}